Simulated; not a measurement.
{"formula": "LuNiSi3", "space_group": "Cmmm", "property": "sound speeds, the Debye temperature, and rough estimates of the thermal conductivity", "method": {"name": "Christoffel's equation for sound, starting from the crystal as relaxed in r²SCAN+rVV10", "program": "dft", "run_in": "r²SCAN+rVV10", "by_quantity": ["Debye temperature, longitudinal speed of sound, transverse speed of sound: r²SCAN+rVV10, from the elastic constants"], "in_general": "The elastic constants, from strained cells in the ground state's own method, give the speeds and the Debye temperature. Cahill's model gives the conductivity of a glass, and Slack's formula a rough one for the crystal, with no scattering calculated and the anharmonicity guessed from Poisson's ratio. In our test on 51 measured crystals, with r²SCAN's elastic constants, Slack's was typically off by a factor of 2.6, either way. The ground state's own program gives the stresses. Our own scripts fit the elastic constants to them, and apply the published formulas."}, "structure": {"cell": {"a": 3.869, "b": 20.718, "c": 3.87}, "sites": [["Lu", "4i", 0, 0.1692, 0], ["Ni", "4j", 0, 0.3886, 0.5], ["Si", "4i", 0, 0.4434, 0], ["Si", "4j", 0, 0.0567, 0.5], ["Si", "4j", 0, 0.282, 0.5]], "relaxed_in": "r²SCAN+rVV10", "starting_structure": "a calculated one, made by putting other elements into a structure from the Materials Project or the Crystallography Open Database and relaxing it with the learned potential PET-OMat"}, "values": {"longitudinal_sound_speed_of_a_polycrystal_in_km/s": 6.21, "shear_sound_speed_of_a_polycrystal_in_km/s": 3.73, "Debye_mean_of_the_sound_speeds_in_km/s": 4.12, "highest_sound_speed_in_any_direction_in_km/s": 6.99, "lowest_sound_speed_in_any_direction_in_km/s": 3.47, "acoustic_impedance_of_a_polycrystal_in_MRayl": 42.3, "Debye_temperature_from_the_elastic_constants_in_K": 491, "least_lattice_thermal_conductivity_at_300_K_by_Cahill's_model_in_W/(m_K)": 1.05, "lattice_thermal_conductivity_at_300_K_by_Slack's_formula_in_W/(m_K)": null}, "notes_on_the_results": {"notes": ["Sound, from the elastic constants by the DFT code's r²SCAN+rVV10: in a polycrystal 6.21 km/s lengthwise and 3.73 in shear, from a bulk modulus of 136 GPa, a shear modulus of 94.9 GPa and a density of 6.81 g/cm³. Its acoustic impedance is 42.3 MRayl.", "The three waves' speeds in km/s are 6.19, 3.91 and 3.47 along a; 6.99, 3.91 and 3.58 along b; 5.84, 3.58 and 3.47 along c. Over all directions they range from 3.47 to 6.99.", "Debye temperature: 491 K, from a mean speed of 4.12 km/s, which is over the single crystal's directions and weights the slowest waves most.", "Cahill's model gives 1.05 W/(m K) at 300 K for the conductivity that its lattice would have as a glass, which is roughly the least that it could have.", "In r²SCAN+rVV10 it is a metal, whose electrons carry and scatter heat, so Slack's estimate is left out."]}, "run_times": {"this_calculation": ["r²SCAN+rVV10 relaxation in a fixed cell for the elastic constants, 6 runs (10 atoms, 18×18×18 k-mesh): from 4.5 min (4 steps) to 15 min (7 steps) on 16 vCPUs, summing to 60 min."]}}